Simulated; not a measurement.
{"formula": "C6H6N2O4S", "space_group": "P2_1", "property": "Bader charges", "method": {"name": "r²SCAN+rVV10, with Bader's analysis of the density", "program": "our DFT code", "known_error": "In our tests on over 100 crystals, our DFT code's and VASP's mean charges of an element differed by 0.01 e in the median, and by about 0.3 e at most, in perchlorates, where our DFT code's match a calculation with all the electrons."}, "notes": ["Sites are numbered by element in the order of the structure's list, and are given only where an element's atoms differ by 0.05 e or more.", "A Bader charge is not an oxidation state: in a salt it's usually smaller, and in an alloy it also counts how the atoms share the space.", "Our own script averages the atoms' charges, and gives any maximum of the density on a bond between two like atoms of a non-metal or metalloid to those atoms.", "The remaining notes are on the crystal's structure and ground state.", "In a crystal of molecules, the gap in r²SCAN+rVV10 was typically 35 to 45% narrower than by G₀W₀ in our tests."], "structure": {"cell": {"a": 6.777, "b": 7.993, "c": 7.457, "beta": 108.54}, "sites": [["C", "2a", 0.0283, 0, 0.2886], ["C", "2a", 0.084, 0.3004, 0.31], ["C", "2a", 0.1027, 0.8185, 0.8348], ["C", "2a", 0.1473, 0.1391, 0.37], ["C", "2a", 0.1587, 0.5233, 0.8564], ["C", "2a", 0.2259, 0.6835, 0.9198], ["H", "2a", 0.0806, 0.875, 0.3372], ["H", "2a", 0.1747, 0.4094, 0.3725], ["H", "2a", 0.2526, 0.4155, 0.9186], ["H", "2a", 0.3706, 0.7043, 0.0323], ["H", "2a", 0.4122, 0.7193, 0.6122], ["H", "2a", 0.4456, 0.5061, 0.6421], ["O", "2a", 0.0649, 0.1056, 0.8135], ["O", "2a", 0.3331, 0.0055, 0.0295], ["O", "2a", 0.3913, 0.9527, 0.6346], ["O", "2a", 0.4296, 0.2608, 0.6638], ["N", "2a", 0.172, -0.0113, 0.8971], ["N", "2a", 0.4312, 0.6069, 0.5551], ["S", "2a", 0.3917, 0.1134, 0.547]], "relaxed_in": "r²SCAN+rVV10", "starting_structure": "one from the Crystallography Open Database, whose cell is measured, but whose atoms' places may be assumed or poorly refined"}, "values": {"mean_charges_e": {"C": 0.01, "H": 0.26, "O": -0.94, "N": -0.53, "S": 3.24}, "charges_of_unlike_sites_e": {"C1": -0.01, "C2": 0.02, "C3": 0.23, "C4": -0.18, "C5": 0.0, "C6": 0.01, "H1": 0.12, "H2": 0.16, "H3": 0.11, "H4": 0.16, "H5": 0.5, "H6": 0.5, "O1": -0.49, "O2": -0.49, "O3": -1.4, "O4": -1.39, "N1": 0.39, "N2": -1.45}, "mean_basin_volumes_Å3": {"C": 10.8, "H": 4.8, "O": 16.8, "N": 11.6, "S": 5.5}}, "ground_state": {"method": "r²SCAN+rVV10", "program": "our DFT code", "energy_above_hull_meV_per_atom": 393, "magnetic_order": "none"}, "notes_on_the_results": {"notes": ["The remaining notes are on the crystal's structure and ground state.", "Its volume ends 7% smaller than in the measured structure from which it began. The calculation leaves out thermal and zero-point expansion."]}, "run_times": {"this_property": ["Our DFT code, r²SCAN+rVV10 single point with Bader charges (38 atoms, 120 k-points): 28 s on 16 vCPUs (AMD EPYC)."]}}